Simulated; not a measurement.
{"reaction": "GaMe2(iBu) → GaMe2 + iBu", "what": "Loss of iBu from isobutyldimethylgallium as a radical, in the gas", "ligands": {"Me": "methyl", "iBu": "isobutyl"}, "about": "Each species is calculated as one uncharged molecule in vacuum, in its lowest form found, whatever its form in a real solid, liquid or vapour. Molecules are chosen to fill series, and some have never been made.", "series": ["Loss of iBu from MMe2(iBu) as a radical, in the gas", "Loss of X from GaMe2X as a radical, in the gas", "Loss of iBu from Ga(iBu)Z2 as a radical, in the gas"], "method": {"program": "The DFT code, in Gaussian basis sets, with all electrons and scalar relativity (X2C).", "structures": "Shapes, conformers and spins were searched with the learned potential OrbMol-v2. The lowest few of each spin were then relaxed in PBE0-D3(BJ), which also gave the harmonic vibrations. That used x2c-TZVPPall on C and H, and the energies' basis on other atoms.", "energies": "Single points on those structures, each with a search for lower electronic states, in x2c-TZVPPall (quadruple zeta from K on) with added diffuse functions, and with no counterpoise correction. Open shells are unrestricted, and so is a singlet where that lowers it. Each species has the spin that is lowest in ωB97M-V, which is the main method. ωB97M(2) is a double hybrid.", "CCSD(T)": "On restricted Hartree–Fock orbitals, in x2c-TZVPPall, plus MP2's change on going to x2c-QZVPPall with added diffuse functions. Hf to Hg instead have cc-pwCVTZ-PP and cc-pwCVQZ-PP, with core potentials. The valence is correlated, with any shells just under it, and the rest is frozen. It isn't extrapolated to a complete basis.", "thermal_terms": "An ideal gas at 1 bar, of rigid rotors with PBE0-D3(BJ)'s unscaled harmonic vibrations. The entropy of modes under about 100 cm⁻¹ is damped by Grimme's formula. Only one conformer counts, so entropies and free energies of floppy molecules are rough. All the methods share these terms, and the spin–orbit shift.", "charges_and_bond_orders": "Intrinsic charges and spin populations come from the DFT code's own form of intrinsic atomic orbitals, and bond orders are Wiberg–Mayer indices in similar orbitals.", "spin_orbit_coupling": "Only degenerate radicals' first-order lowering is counted, from their PBE0 orbitals, or for a free atom from the DFT code's built-in PBE atom."}, "check_against_measurements": "This reaction counts as unchecked, as the check had too few cases like it. On 36 measured main-group bond enthalpies (nearly all to H, halogens or alkyls, and none of them to Ga or In), ωB97M-V is off by a mean of 10 kJ/mol (3.1%), and passes the marks that were set beforehand.", "check_of_the_search": "Of 139 random reactions that were searched again, with 2.5 times the effort and other random starts, 0 of 263 species and 2 of 32 saddles came out over 4 kJ/mol lower. The largest fall in a barrier was 41 kJ/mol (13%). The reaction enthalpies moved by a mean of 0.1 kJ/mol (0.04%). That leaves out 1 whose repeat hadn't ended.", "products_less_reactants": {"enthalpy_at_298_K_kJ_per_mol": {"ωB97M-V": 302.6, "PBE0-D3(BJ)": 290.1, "r²SCAN-D4": 276.2, "ωB97M(2)": 308.5, "CCSD(T)": 308.5}, "agreement": "The 5 values agree on its sign. They span 32 kJ/mol, or 11% of ωB97M-V's.", "its_parts_kJ_per_mol": {"ωB97M-V electronic energy": 315.2, "spin–orbit shift": 0.0, "PBE0-D3(BJ) zero-point energy": -14.7, "heating to 298 K": 2.1}, "PBE0-D3(BJ)_entropy_at_298_K_J_per_mol_K": 179, "ωB97M-V_Gibbs_energy_at_1_bar_kJ_per_mol": {"298 K": 249, "500 K": 211, "700 K": 172}, "D3(BJ)_dispersion's_part_of_PBE0's_value_kJ_per_mol": 11.3}, "the_broken_bond_in_PBE0-D3(BJ)": {"ligand": "iBu", "distances_Å": {"Ga–C": 1.972}, "bond_order": 0.85, "relaxed_force_constant_N_per_m": 219, "ligand's_intrinsic_charge_e": -0.29, "ligand's_Bader_charge_e": -0.42, "electronic_energy_to_part_the_unrelaxed_fragments_kJ_per_mol": 340, "their_relaxation_afterwards_kJ_per_mol": {"the rest": -1, "the ligand": -37}}, "ceilings_on_the_rate": {"method": "A rough ceiling, as no path was searched: the equilibrium constant, times the rate at which the two products would rejoin if every collision of hard spheres 5 Å across did so, and at most kT/h. A barrier to rejoining, a change of spin or the need to line up makes the real rate lower, perhaps by powers of ten. It's the forward rate alone, in the high-pressure limit, so a small molecule at a reactor's pressure can be far slower, and a surface far faster. The rates aren't checked against measurements, and an error of 10 kJ/mol changes one 8-fold at 300 °C. The methods share their entropies, whose error can be tenfold too, and isn't in the spread.", "200 °C": {"log10_of_the_rate_per_s": {"ωB97M-V": -14.0, "PBE0-D3(BJ)": -12.6, "r²SCAN-D4": -11.1, "ωB97M(2)": -14.7, "CCSD(T)": -14.7}, "spread_across_methods_in_powers_of_ten": 3.6, "in_ωB97M-V": {"set_by": "the products' parting", "ΔH_kJ_per_mol": 302, "log10_of_the_prefactor_of_exp(−ΔH/RT)_per_s": 19.3}}, "300 °C": {"log10_of_the_rate_per_s": {"ωB97M-V": -8.2, "PBE0-D3(BJ)": -7.0, "r²SCAN-D4": -5.7, "ωB97M(2)": -8.7, "CCSD(T)": -8.7}, "spread_across_methods_in_powers_of_ten": 2.9, "in_ωB97M-V": {"set_by": "the products' parting", "ΔH_kJ_per_mol": 301, "log10_of_the_prefactor_of_exp(−ΔH/RT)_per_s": 19.3}}, "400 °C": {"log10_of_the_rate_per_s": {"ωB97M-V": -4.0, "PBE0-D3(BJ)": -3.1, "r²SCAN-D4": -2.0, "ωB97M(2)": -4.5, "CCSD(T)": -4.5}, "spread_across_methods_in_powers_of_ten": 2.5, "in_ωB97M-V": {"set_by": "the products' parting", "ΔH_kJ_per_mol": 300, "log10_of_the_prefactor_of_exp(−ΔH/RT)_per_s": 19.3}}}, "species": [{"species": "GaMe2(iBu)", "name": "isobutyldimethylgallium", "formula": "C6H15Ga", "spin": "singlet", "starts_relaxed": {"by the learned potential": 32, "by DFT, until clearly higher": 3}, "in_PBE0-D3(BJ)": {"bonds_to_the_centre": [{"ligand": "Me", "count": 2, "distances_Å": {"Ga–C": 1.967}, "bond_order": 0.87, "relaxed_force_constant_N_per_m": 223, "ligand's_intrinsic_charge_e": -0.32}, {"ligand": "iBu", "count": 1, "distances_Å": {"Ga–C": 1.972}, "bond_order": 0.85, "relaxed_force_constant_N_per_m": 219, "ligand's_intrinsic_charge_e": -0.29}], "angles_degrees": {"C–Ga–C": [119, 120, 121]}, "centre's_charge_e": {"intrinsic": 0.92, "Bader": 1.31}, "dipole_moment_D": 0.15, "highest_filled_level_eV": -7.01, "orbital_gap_eV": 6.5, "zero_point_energy_kJ_per_mol": 504.0, "entropy_at_298_K_J_per_mol_K": 457, "strongest_harmonic_infrared_bands_[cm⁻¹,km/mol]": [[574, 40], [776, 71], [3029, 58], [3091, 42], [3113, 107]], "atoms_Å": "Ga 0.000 0.000 0.000; C -1.768 0.722 -0.474; H -2.282 1.052 0.434; H -1.712 1.569 -1.158; H -2.392 -0.052 -0.926; C 0.087 -1.690 0.999; H -0.445 -2.474 0.454; H -0.414 -1.585 1.965; H 1.109 -2.025 1.176; C 1.200 0.984 -2.953; C 1.519 1.847 -1.740; C 2.781 2.664 -1.985; C 1.636 0.989 -0.482; H 1.987 0.240 -3.110; H 0.255 0.447 -2.827; H 1.118 1.580 -3.864; H 0.688 2.549 -1.602; H 3.641 2.004 -2.134; H 2.686 3.295 -2.873; H 3.004 3.310 -1.134; H 2.466 0.281 -0.590; H 1.898 1.617 0.380"}}, {"species": "GaMe2", "name": "dimethylgallium", "formula": "C2H6Ga", "spin": "doublet", "⟨S²⟩_in_ωB97M-V": 0.752, "starts_relaxed": {"by the learned potential": 16, "by DFT, until clearly higher": 1}, "in_PBE0-D3(BJ)": {"bonds_to_the_centre": [{"ligand": "Me", "count": 2, "distances_Å": {"Ga–C": 1.987}, "bond_order": 0.91, "relaxed_force_constant_N_per_m": 194, "ligand's_intrinsic_charge_e": -0.29}], "angles_degrees": {"C–Ga–C": [119]}, "centre's_charge_e": {"intrinsic": 0.59, "Bader": 0.81}, "centre's_intrinsic_spin_population": 0.76, "dipole_moment_D": 0.6, "highest_filled_level_eV": -4.92, "orbital_gap_eV": 3.0, "zero_point_energy_kJ_per_mol": 183.1, "entropy_at_298_K_J_per_mol_K": 323, "strongest_harmonic_infrared_bands_[cm⁻¹,km/mol]": [[501, 15], [542, 47], [774, 46], [3034, 21], [3117, 23]], "atoms_Å": "Ga 0.000 0.000 0.000; C -1.288 1.513 0.033; H -2.284 1.221 0.361; H -0.901 2.288 0.702; H -1.352 1.936 -0.973; C 1.880 0.365 -0.533; H 2.501 -0.528 -0.547; H 2.306 1.087 0.170; H 1.880 0.819 -1.527"}}, {"species": "iBu", "name": "isobutyl radical", "formula": "C4H9", "smiles": "[CH2]C(C)C", "spin": "doublet", "⟨S²⟩_in_ωB97M-V": 0.753}], "run_times": ["search over shapes, conformers and spins, with the learned potential OrbMol-v2, 3 runs (9 to 22 atoms): 25 to 102 s each on 4 vCPUs (AMD EPYC).", "PBE0-D3(BJ) relaxations and vibrations, in the DFT code (22 atoms): 212 s on 8 vCPUs (AMD EPYC).", "single points in four functionals, with PBE0's charges and bond orders, in the DFT code (22 atoms): 162 s on 8 vCPUs (AMD EPYC).", "PBE0-D3(BJ) relaxations and vibrations, in the DFT code, 2 runs (9 to 13 atoms): 43 to 87 s each on 4 vCPUs (AMD EPYC).", "single points in four functionals, with PBE0's charges and bond orders, in the DFT code, 2 runs (9 to 13 atoms): 35 to 61 s each on 4 vCPUs (AMD EPYC).", "CCSD(T) in a triple-zeta basis, and MP2 in a quadruple-zeta one, in the DFT code (22 atoms): 282 s on 32 vCPUs (AMD EPYC).", "CCSD(T) in a triple-zeta basis, and MP2 in a quadruple-zeta one, in the DFT code, 2 runs (9 to 13 atoms): 42 to 80 s each on 8 vCPUs (AMD EPYC).", "PBE0-D3(BJ) single points of the two unrelaxed fragments, in the DFT code (9 atoms): 11 s on 4 vCPUs (AMD EPYC)."]}